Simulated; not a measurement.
{"formula": "C16H14CaN2O4", "space_group": "C2/c", "property": "spin–orbit splittings at the band edges", "method": {"name": "r²SCAN with spin–orbit coupling", "program": "dft", "known_error": "In our tests on 11 semiconductors with no atom heavier than tellurium, r²SCAN's split-off energies were typically 5% under the measured ones (in Carrier and Wei, arXiv:cond-mat/0403409), while its gaps are usually too narrow, and its spin splittings have had only one test against measurement (Sakano et al., arXiv:1205.3005)."}, "notes": ["The bands, and so the gap, were made self-consistent with spin–orbit coupling, with no atom moved.", "The crystal has an inversion, which with time reversal keeps every level twofold, so no band's spins are split.", "The remaining notes are on the crystal's structure and ground state.", "The gap in r²SCAN+rVV10 is typically 20 to 30% too narrow, by our tests."], "values": {"r²SCAN_gap_without_the_coupling_eV": 2.97, "r²SCAN_gap_with_the_coupling_eV": 2.97, "valence_top_at": "Γ", "conduction_bottom_at": "Γ", "valence_spin_splitting_meV": 0, "valence_spin_splitting_coefficient_α_eV_Å": 0, "conduction_spin_splitting_meV": 0, "conduction_spin_splitting_coefficient_α_eV_Å": 0}, "structure": {"cell": {"a": 10.418, "b": 20.745, "c": 6.738, "beta": 104.48}, "sites": [["Ca", "4e", 0, 0.0517, 0.25], ["C", "8f", 0.0328, 0.2101, 0.3576], ["C", "8f", 0.0353, 0.3286, 0.3497], ["C", "8f", 0.07, 0.2695, 0.4586], ["C", "8f", 0.121, 0.1529, 0.6515], ["C", "8f", 0.1412, 0.2677, 0.6658], ["C", "8f", 0.1488, 0.4587, 0.9953], ["C", "8f", 0.1674, 0.209, 0.7621], ["C", "8f", 0.2286, 0.0509, 0.0821], ["O", "8f", 0.1236, 0.0208, 0.9905], ["O", "8f", 0.2316, 0.0869, 0.2319], ["N", "8f", 0.0569, 0.1529, 0.4557], ["H", "8f", 0.0667, 0.3731, 0.432], ["H", "8f", 0.0647, 0.4326, 0.9016], ["H", "8f", 0.1269, 0.4899, 0.4968], ["H", "8f", 0.1353, 0.106, 0.7254], ["H", "8f", 0.1744, 0.313, 0.7427], ["H", "8f", 0.1671, 0.4423, 0.1541], ["H", "8f", 0.2212, 0.2046, 0.9212]], "relaxed_in": "r²SCAN+rVV10", "starting_structure": "a measured one from the Crystallography Open Database"}, "ground_state": {"method": "r²SCAN+rVV10", "program": "dft", "energy_above_hull_meV_per_atom": 146, "magnetic_order": "none"}, "notes_on_the_results": {"notes": ["Without the coupling, neither edge is a threefold level that lies clear of the other bands, so no split-off energy is given."]}, "run_times": {"this_property": ["r²SCAN single point, 2 runs (74 atoms): 13 s (20 k-points) and 21 s (60 k-points) on 16 vCPUs (AMD EPYC).", "r²SCAN single point with band energies, 2 runs (74 atoms, 20 k-points): 14 s (bands at 5 k-points) and 30 s (bands at 62 k-points) on 16 vCPUs (AMD EPYC).", "r²SCAN+SOC single point with band energies (74 atoms, 20 k-points, with a search for the band edges over many further k-points): 54 s on 16 vCPUs (Intel Xeon).", "Together these used 35 vCPU-minutes."]}}